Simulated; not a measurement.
{"formula": "CaAg3Zn2", "space_group": "P6_3/mmc", "property": "relaxed structure and formation energy", "method": {"name": "r²SCAN", "program": "dft", "known_error": "On alloys and other crystals with few anions or none in our tests, it missed measured formation enthalpies by 0.05 eV per atom and volumes by 1.5% on average. Its competing phases and elements may have used any of our builds. Put on one zero, their energies agreed within 0.13 meV per atom in nine of ten, but about one magnetic run in fifty ended in another state."}, "notes": ["A learned potential took the relaxation's first steps, and DFT finished it. No distortion of lower symmetry was looked for, except any that an order of spins or orbitals brings, so the crystal may be unstable against one.", "The hull is built from a list of measured and predicted phases of these elements, in the same method. Most of those were relaxed by a learned potential and then loosely by DFT, which in a few left the potential's cell as it was.", "In our tests the cohesive energies of 22 transition metals missed by 0.4 eV per atom on average, and a compound carries its elements' errors in proportion.", "The states at the Fermi level are averaged over about 0.1 eV.", "A label such as Ag1 counts that element's sites, in the structure's order.", "The formation energy is relative to fcc Ca, fcc Ag and hcp Zn.", "Our list of phases has no other structure of this formula, so none was compared."], "structure": {"cell": {"a": 4.515, "c": 13}, "sites": [["Ca", "2b", 0, 0, 0.25], ["Ag", "2a", 0, 0, 0], ["Ag", "4f", "1/3", "2/3", 0.1174], ["Zn", "4f", "1/3", "2/3", 0.5887]], "relaxed_in": "r²SCAN", "before_relaxation": {"source": "a calculated one from the Alexandria database", "space_group": "P6_3/mmc", "cell": {"a": 4.558, "c": 13.194}, "sites": [["Ca", "2b", 0, 0, 0.25], ["Ag", "2a", 0, 0, 0], ["Ag", "4f", "1/3", "2/3", 0.1198], ["Zn", "4f", "1/3", "2/3", 0.5907]]}}, "values": {"formation_energy_eV_per_atom": -0.166, "energy_above_hull_meV_per_atom": 50, "cohesive_energy_eV_per_atom": 2.44, "band_gap_eV": 0.0, "states_at_fermi_level_per_eV_per_atom": 0.32, "unenhanced_sommerfeld_coefficient_mJ_per_K2_per_mol_of_atoms": 0.75, "density_g_per_cm3": 7.16, "volume_Å3_per_atom": 19.12, "magnetic_order": "none", "dimensions_of_bonding": 3, "is_polar": false, "nearest_neighbours_Å": {"Ag–Zn": 2.63, "Ca–Ag": 3.12}, "neighbours": {"Ca": "8 Ag (6 at 3.12 and 2 at 3.25 Å) and 6 Zn at 3.35 Å", "Ag1": "6 Zn at 2.85 Å, 6 Ag at 3.02 Å and 2 Ca at 3.25 Å", "Ag2": "4 Zn (3 at 2.63 and 1 at 2.68 Å), 3 Ag at 3.02 Å and 3 Ca at 3.12 Å", "Zn": "7 Ag (3 at 2.63, 1 at 2.68 and 3 at 2.85 Å) and 3 Ca at 3.35 Å"}, "shortest_distances_of_other_pairs_Å": {"Zn–Zn": 3.48}, "lowest_mixture_of_other_formulas": [{"formula": "CaAg2Zn3", "space_group": "P6/mmm", "share_of_atoms": 0.564, "formation_energy_eV_per_atom": -0.238, "structure_is_from": "Alexandria"}, {"formula": "Ca2Ag7", "space_group": "Cmcm", "share_of_atoms": 0.269, "formation_energy_eV_per_atom": -0.218, "structure_is_from": "the Materials Project"}, {"formula": "CaAg8Zn4", "space_group": "I4/mmm", "share_of_atoms": 0.167, "formation_energy_eV_per_atom": -0.14, "structure_is_from": "OQMD"}], "energy_above_that_mixture_meV_per_atom": 50}, "notes_on_the_results": {"notes": ["No lower state came from starting with parallel spins."]}, "run_times": {"relaxation_and_ground_state": ["The learned potential PET-MAD, first guess at the structure, which DFT may not use (12 atoms): 16 s on 4 vCPUs (AMD EPYC).", "r²SCAN single point, 5 runs (12 atoms): from 11 s (192 k-points, light settings) to 25 s (484 k-points) on 4 vCPUs (Intel Xeon), summing to 84 s.", "r²SCAN relaxation, 2 runs (12 atoms): 5 s (484 k-points, 4 steps) and 12 s (192 k-points, 7 steps) on 16 vCPUs.", "r²SCAN single point with band energies (12 atoms, 243 k-points, bands at 101 k-points): 19 s on 16 vCPUs (Intel Xeon).", "Together these used 16 vCPU-minutes."]}}